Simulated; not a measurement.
{"formula": "NbB2", "space_group": "P6/mmm", "property": "relaxed structure and ground state", "method": {"name": "optB86b-vdW", "program": "VASP 6.6.1", "in_general": "The crystal is relaxed with density functional theory in VASP, a plane-wave PAW code, using optB86b-vdW, a nonlocal van der Waals functional, with spin. DFT starts from a learned potential's guess (PET-MAD or PET-OMat) where that lies near the starting structure, and from the starting structure too where the guess goes far. A few collinear magnetic orders are tried wherever a moment survives, and the relaxation keeps the starting symmetry unless such an order lowers it. All this is at 0 K, for perfectly ordered crystals, without zero-point energy, spin–orbit coupling or a Hubbard U. VASP gives the energies, forces and stresses, and our own optimiser moves the atoms and the cell, with the stress corrected for the finite cutoff."}, "structure": {"cell": {"a": 3.105, "c": 3.323}, "sites": [["Nb", "1a", 0, 0, 0], ["B", "2d", "1/3", "2/3", 0.5]], "relaxed_in": "optB86b-vdW", "starting_structure": "a calculated one from the Materials Project", "before_relaxation": {"space_group": "P6/mmm", "cell": {"a": 3.111, "c": 3.345}, "sites": [["Nb", "1a", 0, 0, 0], ["B", "2d", "1/3", "2/3", 0.5]]}}, "values": {"volume_Å3_per_atom": 9.25, "density_g_per_cm3": 6.85, "formation_energy_eV_per_atom": -0.743, "band_gap_eV": 0.0, "magnetic_order": "none"}, "notes_on_the_results": {"notes": ["Relaxed NbB₂: space group P6/mmm, 3 atoms in the primitive cell, 9.25 Å³ per atom, 6.85 g/cm³", "Neighbours: Nb has 12 B at 2.44 Å and 8 Nb (6 at 3.11 and 2 at 3.32 Å). B has 3 B at 1.79 Å and 6 Nb at 2.44 Å.", "Formation energy: −0.743 eV per atom, from bcc Nb (space group Im-3m) and α-rhombohedral B (space group R-3m).", "Magnetism: no moments. No lower state came from starting with parallel spins.", "Band gap (optB86b-vdW): none, so it is a metal. The density of states at the Fermi level, averaged over about 0.1 eV, is 0.35 per eV per atom."]}, "run_times": {"this_calculation": ["VASP, optB86b-vdW single point, 3 runs (3 atoms, light settings): from 13 s (10×10×10 k-mesh) to 44 s (10×10×10 k-mesh, spin-polarised) on 16 vCPUs, summing to 75 s.", "The learned potential PET-OMat, finite-difference Hessian to precondition DFT's relaxation, 2 runs (3 atoms): 8 to 9 s each on 4 vCPUs (Intel Xeon).", "VASP, optB86b-vdW relaxation, 2 runs (3 atoms): 37 s (900 k-points, 4 steps) and 96 s (4,624 k-points, 3 steps) on 16 vCPUs (AMD EPYC).", "VASP, optB86b-vdW single point with band energies (3 atoms, 2,028 k-points, bands at 317 k-points): 23 s on 16 vCPUs (AMD EPYC).", "Together these used 63 vCPU-minutes."]}}